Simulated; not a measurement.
{"formula": "Y2FeAlC", "space_group": "P4/mmm", "property": "plasma frequency and Fermi velocity", "method": {"name": "r²SCAN", "program": "The DFT code and BoltzTraP2 26.3.1", "known_error": "In our tests on 28 metals, its plasma frequencies missed the measured ones by 13% in the median and were mostly too high, most of all in the magnets Fe and FeSn, at 1.7 and 2.6 times the measured."}, "notes": ["BoltzTraP2 interpolated the bands from 280 irreducible k-points. The sums over the Fermi surface are at 300 K, without spin–orbit coupling. The plasma frequency is Drude's, unscreened. All electrons are taken to have one mean free path λ, which isn't calculated. Correlations that make electrons heavier are left out.", "These are the figures of the magnetic order that is given, and can change much with that order.", "The remaining notes are on the crystal's structure and ground state.", "r²SCAN puts the magnetic metals Cr, Fe and Co too low in energy beside many of their compounds, so one that has been made can seem unstable, most of all where that element is among its competing phases.", "r²SCAN can give a metal moments that are too large, or that the real one lacks, and can choose the wrong order."], "structure": {"cell": {"a": 4.999, "c": 3.759}, "sites": [["Y", "2e", 0, 0.5, 0.5], ["Fe", "1a", 0, 0, 0], ["Al", "1c", 0.5, 0.5, 0], ["C", "1b", 0, 0, 0.5]], "relaxed_in": "r²SCAN", "starting_structure": "a calculated one from the Open Quantum Materials Database"}, "values": {"plasma_frequency_eV": 3.17, "rms_fermi_velocity_1e5_m_per_s": 3.93, "resistivity_times_mean_free_path_1e-16_ohm_m2": 21.2, "lowest_plasma_frequency_eV": 2.29, "highest_plasma_frequency_eV": 3.53, "resistivity_times_mean_free_path_along_best_axis_1e-16_ohm_m2": 17.2, "resistivity_times_mean_free_path_along_worst_axis_1e-16_ohm_m2": 39.1}, "ground_state": {"method": "r²SCAN", "program": "dft", "energy_above_hull_meV_per_atom": 77, "magnetic_order": "antiferromagnetic"}, "notes_on_the_results": {"notes": ["The plasma frequency is 3.53 eV in the ab plane and 2.29 along c, with a root mean square of 3.17. On their own k-mesh, these sums have 0.47 states per eV and atom at the Fermi level.", "The resistivity times λ is 17.2 × 10⁻¹⁶ Ω m² in the ab plane and 39.1 along c, with a harmonic mean of 21.2."]}, "run_times": {"this_property": ["r²SCAN single point with band energies, 5 runs (10 atoms, 490 k-points, spin-polarised): from 11 s (bands at 50 k-points) to 20 s (bands at 320 k-points) on 16 vCPUs (AMD EPYC), summing to 86 s.", "BoltzTraP2, band interpolation and Boltzmann transport, 3 runs (10 atoms, 8 bands): from 3 s (50 irreducible k-points) to 5 s (280 irreducible k-points) on 4 vCPUs (AMD EPYC), summing to 12 s.", "Together these used 24 vCPU-minutes."]}}